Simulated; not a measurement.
{"formula": "LaNi2Al2", "space_group": "P4/nmm", "property": "relaxed structure and formation energy", "method": {"name": "r²SCAN", "program": "dft", "known_error": "On alloys and other crystals with few anions or none in our tests, it missed measured formation enthalpies by 0.05 eV per atom and volumes by 1.5% on average. Its competing phases and elements may have used any of our builds. Put on one zero, their energies agreed within 0.13 meV per atom in nine of ten, but about one magnetic run in fifty ended in another state."}, "notes": ["A learned potential took the relaxation's first steps, and DFT finished it. No distortion of lower symmetry was looked for, except any that an order of spins or orbitals brings, so the crystal may be unstable against one.", "The hull is built from a list of measured and predicted phases of these elements, in the same method. Most of those were relaxed by a learned potential and then loosely by DFT, which in a few left the potential's cell as it was.", "In our tests the cohesive energies of 22 transition metals missed by 0.4 eV per atom on average, and a compound carries its elements' errors in proportion.", "The states at the Fermi level are averaged over about 0.1 eV.", "A label such as Ni1 counts that element's sites, in the structure's order.", "The formation energy is relative to double hcp La, ferromagnetic fcc Ni and fcc Al.", "Our list of phases has no other structure of this formula, so none was compared."], "structure": {"origin_choice": 2, "cell": {"a": 4.254, "c": 9.732}, "sites": [["La", "2c", 0.25, 0.25, 0.2423], ["Ni", "2a", 0.75, 0.25, 0], ["Ni", "2c", 0.25, 0.25, 0.6312], ["Al", "2b", 0.75, 0.25, 0.5], ["Al", "2c", 0.25, 0.25, 0.8856]], "relaxed_in": "r²SCAN", "before_relaxation": {"source": "a calculated one from the Alexandria database", "space_group": "P4/nmm", "origin_choice": 2, "cell": {"a": 4.288, "c": 9.7}, "sites": [["La", "2c", 0.25, 0.25, 0.2428], ["Ni", "2a", 0.75, 0.25, 0], ["Ni", "2c", 0.25, 0.25, 0.6306], ["Al", "2b", 0.75, 0.25, 0.5], ["Al", "2c", 0.25, 0.25, 0.8841]]}}, "values": {"formation_energy_eV_per_atom": -0.517, "energy_above_hull_meV_per_atom": 75, "cohesive_energy_eV_per_atom": 4.6, "band_gap_eV": 0.0, "states_at_fermi_level_per_eV_per_atom": 0.75, "unenhanced_sommerfeld_coefficient_mJ_per_K2_per_mol_of_atoms": 1.76, "density_g_per_cm3": 5.85, "volume_Å3_per_atom": 17.61, "magnetic_order": "none", "dimensions_of_bonding": 3, "is_polar": false, "nearest_neighbours_Å": {"Ni–Al": 2.4, "La–Ni": 3.18}, "neighbours": {"La": "8 Ni (4 at 3.18 and 4 at 3.25 Å) and 9 Al (4 at 3.26, 4 at 3.29 and 1 at 3.47 Å)", "Ni1": "4 Al at 2.40 Å, 4 Ni at 3.01 Å and 4 La at 3.18 Å", "Ni2": "5 Al at 2.48 Å and 4 La at 3.25 Å", "Al1": "4 Ni at 2.48 Å, 4 Al at 3.01 Å and 4 La at 3.29 Å", "Al2": "5 Ni (4 at 2.40 and 1 at 2.48 Å) and 5 La (4 at 3.26 and 1 at 3.47 Å)"}, "lowest_mixture_of_other_formulas": [{"formula": "LaNi2Al3", "space_group": "Cmcm", "share_of_atoms": 0.6, "formation_energy_eV_per_atom": -0.654, "structure_is_from": "the Materials Project"}, {"formula": "LaNi2Al", "space_group": "R-3m", "share_of_atoms": 0.4, "formation_energy_eV_per_atom": -0.5, "structure_is_from": "Alexandria"}], "energy_above_that_mixture_meV_per_atom": 75}, "notes_on_the_results": {"notes": ["The relaxed crystal is itself among the listed phases, one built by analogy with a form of LaPd₂Al₂.", "No lower state came from starting with parallel or opposed spins."]}, "run_times": {"relaxation_and_ground_state": ["The learned potential PET-OMat, first guess at the structure, which DFT may not use (10 atoms): 10 s on 4 vCPUs (Intel Xeon).", "r²SCAN single point, 11 runs: from 6 s (10 atoms, 196 k-points, light settings) to 25 s (10 atoms, 192 k-points, spin-polarised, light settings) on 4 vCPUs, summing to 2.5 min.", "r²SCAN single point, 2 runs (20 atoms, spin-polarised, light settings): 12 s (96 k-points) and 19 s (128 k-points) on 16 vCPUs (AMD EPYC).", "r²SCAN relaxation (10 atoms, 256 k-points, 5 steps): 9 s on 16 vCPUs (AMD EPYC).", "r²SCAN single point with band energies (10 atoms, 256 k-points, bands at 126 k-points): 7 s on 16 vCPUs (Intel Xeon).", "Together these used 23 vCPU-minutes."]}}